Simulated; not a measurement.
{"formula": "Y2Ru5Zn5", "space_group": "Pmmm", "property": "orbital make-up of the electronic states", "method": {"name": "r²SCAN, with Löwdin's projections of the states", "program": "our DFT code", "known_error": "In our tests on 61 crystals, our DFT code and VASP agreed within 0.05 eV on a centre and 1 point on a share nine times in ten, but another choice of orbitals often changes a share by 10 to 60% of itself, and typically moves a centre by 0.1 eV, or by 0.3 for an early metal's d and 0.7 for a metal's p."}, "notes": ["Our DFT code projects the states on free atoms' orbitals, made orthogonal by Löwdin's method, and our own script averages over energy, so counts and shares are approximate.", "A shell's centre is the mean energy of the middle 80% of its filled states, over all its element's atoms, and its marks are the means around their 10% and 90% points. Its count includes its share of the bonds, so a formally empty shell has one too.", "In our tests against measurement (in arXiv:1505.05245 and arXiv:2007.11150), r²SCAN put the d states of Zn and Cd 1.6 to 3.2 eV too high.", "Energies are from the Fermi level, and states are counted down to −12 eV, or −17 for Y 4d and Zn 3d. A shell may have gaps between its marks, so its centre is a mean and needn't be a level. Weight in a distant band can pull a mark far out, and the centre too.", "Densities of states are of both spins, and are converged to about 5%, except beside narrow peaks and in dips. Those at the Fermi level are averaged over about 0.1 eV, so beside a steep edge they take in its tail.", "The rest of the states lies in shells that aren't named, such as most elements' outer s, or in no orbital, as between the atoms. Most metals' empty p shells aren't projected on, so their neighbours' counts and shares take in part of that weight.", "The d shell of Y is wide enough to take in part of the neighbours' states, so its weight in the filled states and at the Fermi level can be too high.", "The remaining notes are on the crystal's structure and ground state.", "r²SCAN can give a metal moments that are too large, or that the real one lacks, and can choose the wrong order."], "caution": "The crystal's structure or ground state is in some doubt; see the notes after the results.", "values": {"filled_shells": {"Y 4d": {"electrons_per_atom": 2.2, "centre_eV": -2.47, "lower_mark_eV": -6.1, "upper_mark_eV": -0.5}, "Ru 4d": {"electrons_per_atom": 7.6, "centre_eV": -2.38, "lower_mark_eV": -4.8, "upper_mark_eV": -0.6}, "Zn 3d": {"electrons_per_atom": 9.9, "centre_eV": -7.45, "lower_mark_eV": -7.9, "upper_mark_eV": -6.9}}, "states_at_the_fermi_level_per_eV_per_atom": 0.64, "mean_states_per_eV_per_atom_in_ranges_from_the_fermi_level": {"−1.5 to 0 eV": 0.81, "−0.3 to 0 eV": 0.73, "0 to 0.3 eV": 0.69, "0 to 1.5 eV": 0.64}, "shares_at_the_fermi_level_percent": {"Ru 4d": 66, "Y 4d": 13, "Zn 3d": 2, "the rest": 19}, "states_at_the_fermi_level_per_eV_per_atom_of_its_element": {"Y 4d": 0.5, "Ru 4d": 1.02, "Zn 3d": 0.024}}, "structure": {"cell": {"a": 4.164, "b": 5.158, "c": 9.208}, "sites": [["Y", "1a", 0, 0, 0], ["Y", "1g", 0, 0.5, 0.5], ["Ru", "1d", 0.5, 0, 0.5], ["Ru", "4v", 0.5, 0.2563, 0.2511], ["Zn", "1f", 0.5, 0.5, 0], ["Zn", "2q", 0, 0, 0.3318], ["Zn", "2r", 0, 0.5, 0.1687]], "relaxed_in": "r²SCAN", "starting_structure": "a calculated one from the Alexandria database"}, "ground_state": {"method": "r²SCAN", "program": "our DFT code", "energy_above_hull_meV_per_atom": 73, "magnetic_order": "ferromagnetic", "kind_of_order_is_decided_in_this_method": false}, "notes_on_the_results": {"notes": ["Within 1.5 eV of the Fermi level the density of states, per eV and atom and averaged over about 0.1 eV, is highest (1.09) at the lower end of that range. Within 1.5 eV of the Fermi level it is lowest (0.43) at +1.45 eV.", "The remaining notes are on the crystal's structure and ground state.", "The magnetic order is undecided, since the lowest states are too close to rank with confidence.", "The ground state leaves out spin–orbit coupling, which is strong on Ru, and can change or remove the moments, and with them the order and any gap."]}, "run_times": {"this_property": ["Our DFT code, r²SCAN single point with density of states (12 atoms, 252 k-points, 1,456-point k-mesh for the density of states, spin-polarised): 2.3 min on 16 vCPUs (Intel Xeon)."]}}